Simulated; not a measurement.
{"formula": "C13H15ClN2O", "space_group": "P2_1", "property": "band gap under pressure", "method": {"name": "r²SCAN+rVV10, from cells of slightly less and more volume with the shape and atoms relaxed, at 0 K", "program": "dft", "known_error": "In our tests of r²SCAN on nine mostly stiff crystals without moments, the gap's dE/d ln V was on average 1.0 eV from the measured one and its dE/dP 7 meV per GPa, though a soft crystal's error per GPa can be many times that."}, "notes": ["Its molecules, chains or layers are only weakly bound to one another, so the modulus, and any slope per GPa, is rough.", "The remaining notes are on the crystal's structure and ground state.", "In a crystal of molecules, the gap in r²SCAN+rVV10 was typically 35 to 45% narrower than by G₀W₀ in our tests."], "values": {"gap_slope_with_pressure_meV_per_GPa": -92.6, "gap_slope_with_log_volume_eV": 1.25, "least_direct_gap_slope_with_log_volume_eV": 1.25, "hydrostatic_bulk_modulus_GPa": 13.5}, "structure": {"cell": {"a": 8.603, "b": 6.962, "c": 9.528, "beta": 94.45}, "sites": [["C", "2a", 0.015, 0, 0.1721], ["C", "2a", 0.0356, 0.138, 0.626], ["C", "2a", 0.0672, 0.1572, 0.785], ["C", "2a", 0.12, 0.3575, 0.8357], ["C", "2a", 0.3113, 0.3596, 0.2717], ["C", "2a", 0.3413, 0.3134, 0.0143], ["C", "2a", 0.3679, 0.8109, 0.6714], ["C", "2a", 0.3767, 0.3797, 0.4071], ["C", "2a", 0.395, 0.7578, 0.0446], ["C", "2a", 0.4032, 0.3184, 0.1593], ["C", "2a", 0.4331, 0.7949, 0.8114], ["C", "2a", 0.4479, 0.2808, 0.9137], ["C", "2a", 0.4621, 0.8545, 0.5663], ["H", "2a", 0.0003, -0.0088, 0.5983], ["H", "2a", 0.037, 0.6191, 0.1615], ["H", "2a", 0.0571, 0.734, 0.416], ["H", "2a", 0.0832, 0.9824, 0.2731], ["H", "2a", 0.092, 0.964, 0.0887], ["H", "2a", 0.1455, 0.7091, 0.8728], ["H", "2a", 0.1109, 0.3232, 0.0534], ["H", "2a", 0.1406, 0.1689, 0.5721], ["H", "2a", 0.1573, 0.0545, 0.8223], ["H", "2a", 0.2082, 0.4129, 0.7691], ["H", "2a", 0.1864, 0.3769, 0.2524], ["H", "2a", 0.2431, 0.7928, 0.6505], ["H", "2a", 0.3061, 0.4166, 0.4924], ["H", "2a", 0.3141, 0.7296, 0.1243], ["H", "2a", 0.4113, 0.2711, 0.8029], ["O", "2a", 0.0316, 0.695, 0.84], ["N", "2a", 0.1891, 0.3509, 0.9802], ["N", "2a", 0.3333, 0.7636, 0.9132], ["Cl", "2a", 0.3805, 0.8814, 0.3952]], "relaxed_in": "r²SCAN+rVV10", "starting_structure": "a measured one from the Crystallography Open Database"}, "ground_state": {"method": "r²SCAN+rVV10", "program": "dft", "energy_above_hull_meV_per_atom": 192, "band_gap_eV": 2.75, "magnetic_order": "none"}, "notes_on_the_results": {"notes": ["With 2% less and more volume (steps of 0.02 in ln V), and the shape and atoms relaxed, the pressure changes by +0.30 and −0.24 GPa, which is a bulk modulus of 13.5 GPa. Each 1% of volume changes a by 0.21%, b by 0.36% and c by 0.44%, and the angles too.", "The r²SCAN+rVV10 gap changes by −25 meV when squeezed and by +25 meV when stretched, so dE/d ln V is 1.25 eV and dE/dP is −92.6 meV per GPa.", "The gap stays direct, so the least direct gap has nearly the same slope."]}, "run_times": {"this_property": ["r²SCAN+rVV10 relaxation in a fixed cell, 9 runs (64 atoms, 72 k-points): from 36 s (1 step) to 3.0 min (10 steps) on 16 vCPUs (Intel Xeon), summing to 18 min.", "r²SCAN+rVV10 single point with band energies, 3 runs (64 atoms, 16 k-points, bands at 40 k-points): 31 to 38 s each on 16 vCPUs (Intel Xeon), summing to 1.8 min.", "Together these used 5.3 vCPU-hours."]}}